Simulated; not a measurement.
{"formula": "Ca2MnIr2", "space_group": "C2/c", "property": "Bader charges", "method": {"name": "r²SCAN, with Bader's analysis of the density", "program": "our DFT code", "known_error": "In our tests on over 100 crystals, our DFT code's and VASP's mean charges of an element differed by 0.01 e in the median, and by about 0.3 e at most, in perchlorates, where our DFT code's match a calculation with all the electrons."}, "notes": ["A Bader charge is not an oxidation state: in a salt it's usually smaller, and in an alloy it also counts how the atoms share the space.", "Our own script averages the atoms' charges, and gives any maximum of the density on a bond between two like atoms of a non-metal or metalloid to those atoms.", "Electrons between the atoms, as in an electride, count as an atom's unless the density has a maximum there.", "The values leave out spin–orbit coupling.", "The remaining notes are on the crystal's structure and ground state.", "r²SCAN can give a metal moments that are too large, or that the real one lacks, and can choose the wrong order."], "values": {"mean_charges_e": {"Ca": 1.35, "Mn": 0.44, "Ir": -1.57}, "mean_basin_volumes_Å3": {"Ca": 13.8, "Mn": 17.0, "Ir": 29.8}}, "structure": {"cell": {"a": 9.603, "b": 5.714, "c": 7.775, "beta": 101.87}, "sites": [["Ca", "8f", 0.1493, 0.1335, 0.1471], ["Mn", "4e", 0, 0.5915, 0.25], ["Ir", "8f", 0.1336, 0.3576, 0.5032]], "relaxed_in": "r²SCAN", "starting_structure": "a calculated one from the Alexandria database"}, "ground_state": {"method": "r²SCAN", "program": "our DFT code", "energy_above_hull_meV_per_atom": 0, "magnetic_order": "ferrimagnetic"}, "run_times": {"this_property": ["Our DFT code, r²SCAN single point with Bader charges (10 atoms, 480 k-points, spin-polarised): 59 s on 16 vCPUs (AMD EPYC)."]}}